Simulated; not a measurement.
{"formula": "AcWO4", "space_group": "C2/c", "property": "electric field gradients and quadrupole couplings", "method": {"name": "r²SCAN+U (U = 3 eV on W)", "program": "dft", "known_error": "In our tests on 74 crystals, none a known magnet or with a U, 83 quadrupole couplings lay typically 10% from the measured ones, but small ones can be far off, and in four salts with nearly degenerate d orbitals Fe's Mössbauer splittings were mostly 1.6 to 3 times too large."}, "notes": ["The gradients are for atoms at rest. Vzz is the tensor's principal value of largest size. A coupling is the size of eQVzz/h, for the isotope's tabulated quadrupole moment Q (Stone, IAEA, INDC(NDS)-0833, 2021). A site's number counts its element's sites in the structure's order.", "Spin–orbit coupling is left out, which can move the gradients at and beside W. In our tests it moved some heavy elements' by next to nothing, and Bi's in Bi₂Se₃ by over half.", "We haven't compared a gradient at Ac and W with measurement, so the known error doesn't cover it.", "The gradients are those of the magnetic state, whose order, uneven filling of the orbitals or slight distortion can give a site a gradient or an asymmetry that the structure's symmetry forbids. Where it makes a site's atoms differ, the largest is given. An NQR line leaves out the hyperfine field of that order, which would split it.", "The remaining notes are on the crystal's structure and ground state.", "The gap in r²SCAN+U may be too narrow, but a U on Mo or W can also open a gap in a crystal that is really a metal.", "The magnetic orders were compared without spin–orbit coupling, which is strong on W, and can change which is lowest.", "r²SCAN+U can choose the wrong magnetic order, or give one to a crystal that really has none.", "A U can give moments to a compound with one d electron that really has none, as it does the metal SrVO₃, and VO₂, whose ions really pair."], "caution": "Some of these results are doubtful; see the notes after them.", "values": {"sites": {"Ac": {"Vzz_1e21_V_per_m2": 27.9, "asymmetry": 0.88}, "W": {"Vzz_1e21_V_per_m2": 9.72, "asymmetry": 0.65}, "O1": {"Vzz_1e21_V_per_m2": 3.3, "asymmetry": 0.96, "Vzz_axis": "towards a neighbouring W", "isotope": "17O", "quadrupole_coupling_size_MHz": 2.04, "highest_NQR_line_MHz": 0.544}, "O2": {"Vzz_1e21_V_per_m2": 3.42, "asymmetry": 0.97, "Vzz_axis": "at 13° to its shortest bond (to W)", "isotope": "17O", "quadrupole_coupling_size_MHz": 2.12, "highest_NQR_line_MHz": 0.563}}}, "structure": {"cell": {"a": 7.26, "b": 11.851, "c": 5.191, "beta": 128.17}, "sites": [["Ac", "4e", 0, 0.1345, 0.25], ["W", "4e", 0, 0.591, 0.25], ["O", "8f", 0.1267, 0.3008, 0.6385], ["O", "8f", 0.2161, 0.4687, 0.1916]], "relaxed_in": "r²SCAN+U (U = 3 eV on W)", "starting_structure": "a calculated one from the Alexandria database"}, "ground_state": {"method": "r²SCAN+U", "program": "dft", "energy_above_hull_meV_per_atom": 77, "magnetic_order": "antiferromagnetic", "kind_of_order_is_decided_in_this_method": false}, "notes_on_the_results": {"notes": ["By Löwdin's projections, O1's p orbital along the axis of Vzz holds 1.56 electrons, and the two across it 1.66 each on average; O2's p orbital along the axis of Vzz holds 1.58 electrons, and the two across it 1.68 each on average. These counts move charge from anions to cations, so they compare only between sites with like neighbours, and to about 0.03 electron. In our tests an imbalance of under 0.2 electron followed the gradient poorly.", "Where the asymmetry is near 1, Vzz's sign and axis say little.", "The remaining notes are on the crystal's structure and ground state.", "The lowest calculated mixture of competing phases rests on the fitted energy of W, with which that metal's compounds are usually off by 0.1 eV for each of its atoms, and seldom by over 0.3. Alloys and other metal-rich compounds of W are left out in r²SCAN+U, and one of them might lower the mixture.", "The magnetic order is undecided, since the lowest states are too close to rank with confidence.", "The gap depends on the order: in r²SCAN+U and on the same k-points, another state, with a net moment of 1.0 μB per formula unit, has a gap that is 0.33 eV narrower.", "The electrons with a U may settle in several states, and this is the lowest that a search found in this cell.", "A U works against bonds between atoms of Mo or W, and favours moments in their place. In this crystal, atoms of Mo or W have moments, and their polyhedra share edges or faces. Not all such neighbours really bond. But if these do, their moments, their couplings and the gap may be false, and a form with shorter bonds may be more stable. An oxide may also seem much more stable than it is: of 36 with such moments, the U lowered the energy above the hull in 28, and by over 100 meV per atom in 11."]}, "run_times": {"this_property": ["r²SCAN+U single point with electric field gradients (12 atoms, 224 k-points, spin-polarised): 49 s on 16 vCPUs (Intel Xeon).", "r²SCAN+U single point (12 atoms, 224 k-points, spin-polarised): 61 s on 16 vCPUs (Intel Xeon).", "Together these used 29 vCPU-minutes."]}}